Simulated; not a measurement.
{"material": "HfGa₃ on diamond(110)", "family": "contacts to diamond", "design": {"semiconductor": "diamond", "face": "(110)", "contact": "HfGa3", "termination": null}, "name": "HfGa₃ on diamond(110)", "semiconductor": "diamond", "semiconductor_face": "(110)", "contact": "HfGa3", "contact_structure": "relaxed from COD 1522705", "contact_space_group": "I4/mmm", "spin": "none, so any magnetic order is left out", "terminating_element": null, "segregated_element": null, "method": "Periodic cells of alternating semiconductor and contact, each with two interfaces and its own orientation of the contact, which takes the strain. The learned potential PET-MAD chose each cell's endings and arrangement. Our DFT code then relaxed all but the semiconductor's middle in r²SCAN (PAW, 480 eV). A barrier joins r²SCAN's Fermi level to the bulk's HSE06 band edges through the electrostatic potential in that middle, with spin–orbit coupling in the valence edge. It and the interface energy are means of the cell's two interfaces. The interface energy is against the bulk semiconductor and the strained contact, whose strain energy is the learned potential's, at the chemical potentials given, which are in the middle of any range that is left free, and against the pure element for any added atoms. That with no reservoir has each cell at the potentials that favour it least, of those that the two crystals allow. A relaxation has settled once its forces are under 0.12 eV/Å and the next step promises under 0.03 eV, or once they are under 0.35 eV/Å and two steps have gained under 0.03 eV.", "check_against_measurements": {"summary": "This method failed its comparison with measurements on such contacts. Against published hole barriers of 38 contacts on bare or terminated diamond, it was 0.62 eV off (root mean square), and 0.31 eV too high on average. The difference between two contacts or terminations was 0.66 eV off, which ties with the 0.67 eV of predicting none. Compounds and interface energies are unchecked. That comparison came before terminated faces were made to keep their order, and a rerun of most of those cases was no better. The calculated gap is 5.30 eV, against a measured 5.47 (as quoted by Baumann and Nemanich, Journal of Applied Physics 83, 2072, 1998). So these values are this method's, and aren't known to be a real contact's.", "properties": {}}, "notes": ["with one cell, the barrier is that of the arrangement found, and another search could give a different one", "every interface is clean and at 0 K; the search lets the outer 3 to 4 Å of each crystal mix, which for a reactive metal can take up most or all of the contact, as that may be only 11 Å thick", "the search is short and can miss the lowest arrangement, and the barriers have no image lowering or band bending", "the k-mesh is shifted to leave out the zone's centre, so states at a band's very edge aren't sampled; a negative barrier means that the Fermi level lies in the band, and its size is rough", "VASP supplied the band edges' small steps from the k-mesh to the true extrema, and the spin–orbit shift"], "electron_barrier_eV": 4.21, "hole_barrier_eV": 1.09, "hse06_band_gap_eV": 5.3, "interface_energy_J_per_m2": 3.38, "interface_energy_with_no_reservoir_J_per_m2": 3.51, "values_are": "means over the cells", "cells_without_a_result": 0, "barrier_standard_error_eV": 0.14, "barrier_standard_error_is": "from the 0.14 eV by which such a contact's cells usually scatter", "chemical_potentials_against_the_elements_eV": {"C": 0.0, "Hf": -0.82, "Ga": -0.28}, "cells": [{"contact_face": "(101)", "contact_strains_percent": [-0.4, -4.9], "area_angstrom2": 35.9, "formula": "C96Ga22Hf8", "electron_barrier_eV": 4.21, "hole_barrier_eV": 1.09, "interface_energy_J_per_m2": 3.38, "k_mesh": [6, 4, 1], "largest_force_eV_per_angstrom": 0.227, "relaxation_settled": true, "thickest_mixed_layer_angstrom": 0.0, "contact_atoms": 30, "contact_atoms_over_3.6_angstrom_from_the_semiconductors": 18, "structure_from_the_learned_potential": {"lattice_angstrom": [[-5.035, 0.0, 0.0], [-2.518, -7.121, 0.0], [-0.846, -1.828, 29.124]], "species": ["Ga", "Ga", "Ga", "Ga", "Hf", "Hf", "Ga", "Ga", "C", "C", "C", "C", "C", "C", "C", "C", "C", "C", "C", "C", "C", "C", "C", "C", "C", "C", "C", "C", "C", "C", "C", "C", "C", "C", "C", "C", "C", "C", "C", "C", "C", "C", "C", "C", "C", "C", "C", "C", "C", "C", "C", "C", "C", "C", "C", "C", "C", "C", "C", "C", "C", "C", "C", "C", "C", "C", "C", "C", "C", "C", "C", "C", "C", "C", "C", "C", "C", "C", "C", "C", "C", "C", "C", "C", "C", "C", "C", "C", "C", "C", "C", "C", "C", "C", "C", "C", "C", "C", "C", "C", "C", "C", "C", "C", "Ga", "Ga", "Hf", "Hf", "Ga", "Ga", "Ga", "Ga", "Ga", "Ga", "Hf", "Hf", "Ga", "Ga", "Ga", "Ga", "Ga", "Ga", "Hf", "Hf", "Ga", "Ga"], "cartesian_positions_angstrom": [[-5.761, -3.674, -10.933], [-4.377, -0.096, -10.842], [-3.151, -4.652, -10.206], [-2.019, -1.078, -10.047], [-5.423, -5.598, -8.916], [-4.69, -2.204, -8.931], [-2.966, -6.646, -8.395], [-2.173, -3.115, -8.353], [-5.039, -4.49, -6.94], [-5.047, -0.935, -6.919], [-3.774, -5.3, -6.92], [-3.75, -1.73, -6.913], [-1.268, -1.753, -6.905], [-6.317, -5.318, -6.882], [-2.513, -0.894, -6.887], [-2.511, -4.453, -6.881], [-5.039, -3.547, -5.7], [-2.525, -7.113, -5.67], [-5.034, -7.1, -5.68], [-6.302, -6.241, -5.671], [-3.778, -6.229, -5.67], [-3.775, -2.677, -5.682], [-1.264, -2.682, -5.664], [-2.521, -3.558, -5.647], [-5.039, -4.455, -4.42], [-5.034, -0.893, -4.409], [-1.255, -1.78, -4.408], [-6.298, -5.348, -4.406], [-3.777, -5.339, -4.406], [-2.519, -0.893, -4.404], [-3.779, -1.785, -4.415], [-2.519, -4.454, -4.394], [-5.036, -3.561, -3.147], [-6.294, -6.231, -3.147], [-2.518, -3.561, -3.147], [-3.777, -6.231, -3.147], [-2.518, 0.0, -3.147], [-3.777, -2.67, -3.147], [0.0, 0.0, -3.147], [-1.259, -2.67, -3.147], [-3.777, -1.78, -1.888], [-5.036, -4.451, -1.888], [-1.259, -1.78, -1.888], [-2.518, -4.451, -1.888], [-3.777, -5.341, -1.888], [-2.518, -0.89, -1.888], [-6.294, -5.341, -1.888], [-5.036, -0.89, -1.888], [-2.518, 0.0, -0.629], [-3.777, -2.67, -0.629], [0.0, 0.0, -0.629], [-1.259, -2.67, -0.629], [-2.518, -3.561, -0.629], [-3.777, -6.231, -0.629], [-5.036, -3.561, -0.629], [-6.294, -6.231, -0.629], [-3.777, -5.341, 0.629], [-2.518, -0.89, 0.629], [-6.294, -5.341, 0.629], [-5.036, -0.89, 0.629], [-1.259, -1.78, 0.629], [-2.518, -4.451, 0.629], [-3.777, -1.78, 0.629], [-5.036, -4.451, 0.629], [-2.518, -3.561, 1.888], [-3.777, -6.231, 1.888], [-5.036, -3.561, 1.888], [-6.294, -6.231, 1.888], [0.0, 0.0, 1.888], [-1.259, -2.67, 1.888], [-2.518, 0.0, 1.888], [-3.777, -2.67, 1.888], [-1.259, -1.78, 3.147], [-2.518, -4.451, 3.147], [-3.777, -1.78, 3.147], [-5.036, -4.451, 3.147], [-6.294, -5.341, 3.147], [-5.036, -0.89, 3.147], [-3.777, -5.341, 3.147], [-2.518, -0.89, 3.147], [-2.515, -3.561, 4.399], [-2.519, -7.111, 4.398], [-3.782, -6.228, 4.402], [-5.034, -7.126, 4.412], [-3.772, -2.667, 4.407], [-6.289, -6.231, 4.408], [-1.256, -2.673, 4.414], [-5.031, -3.556, 4.413], [-2.513, -4.458, 5.649], [-3.77, -5.328, 5.66], [-2.515, -0.903, 5.68], [-6.298, -5.338, 5.674], [-3.787, -1.765, 5.673], [-1.249, -1.777, 5.678], [-5.042, -0.891, 5.674], [-5.035, -4.465, 5.694], [-2.53, -3.557, 6.877], [-7.568, -7.116, 6.886], [-3.764, -2.695, 6.881], [-3.775, -6.254, 6.908], [-5.033, -7.077, 6.926], [-6.334, -6.28, 6.913], [-1.262, -2.713, 6.925], [-5.037, -3.529, 6.944], [-2.87, -4.888, 8.364], [-2.068, -1.369, 8.402], [-5.386, -5.813, 8.938], [-4.646, -2.433, 8.934], [-3.028, -6.941, 10.058], [-1.891, -3.358, 10.214], [-3.175, -0.803, 10.851], [-4.301, -4.356, 10.945], [-6.788, -5.428, 11.9], [-5.542, -1.858, 11.883], [-4.269, -6.443, 12.735], [-3.005, -2.861, 12.771], [-5.498, -3.891, 13.674], [-4.234, -0.318, 13.685], [-2.932, -4.928, 14.563], [-1.676, -1.367, 14.564], [-5.426, -5.954, 15.454], [-4.17, -2.408, 15.445], [-2.885, -6.986, 16.362], [-1.622, -3.404, 16.398], [-4.138, -4.419, 17.228], [-2.865, -0.866, 17.247]]}, "structure_relaxed_in_r2scan": {"lattice_angstrom": [[-5.035, 0.0, 0.0], [-2.518, -7.121, 0.0], [-0.896, -1.84, 29.2]], "species": ["Ga", "Ga", "Ga", "Ga", "Hf", "Hf", "Ga", "Ga", "C", "C", "C", "C", "C", "C", "C", "C", "C", "C", "C", "C", "C", "C", "C", "C", "C", "C", "C", "C", "C", "C", "C", "C", "C", "C", "C", "C", "C", "C", "C", "C", "C", "C", "C", "C", "C", "C", "C", "C", "C", "C", "C", "C", "C", "C", "C", "C", "C", "C", "C", "C", "C", "C", "C", "C", "C", "C", "C", "C", "C", "C", "C", "C", "C", "C", "C", "C", "C", "C", "C", "C", "C", "C", "C", "C", "C", "C", "C", "C", "C", "C", "C", "C", "C", "C", "C", "C", "C", "C", "C", "C", "C", "C", "C", "C", "Ga", "Ga", "Hf", "Hf", "Ga", "Ga", "Ga", "Ga", "Ga", "Ga", "Hf", "Hf", "Ga", "Ga", "Ga", "Ga", "Ga", "Ga", "Hf", "Hf", "Ga", "Ga"], "cartesian_positions_angstrom": [[-5.755, -3.668, -10.927], [-4.351, -0.093, -10.848], [-3.133, -4.668, -10.222], [-1.946, -1.047, -10.073], [-5.39, -5.6, -8.939], [-4.663, -2.205, -8.909], [-2.917, -6.632, -8.405], [-2.152, -3.144, -8.356], [-5.035, -4.489, -6.946], [-5.046, -0.94, -6.908], [-3.773, -5.304, -6.911], [-3.755, -1.743, -6.901], [-1.277, -1.759, -6.908], [-6.309, -5.322, -6.882], [-2.521, -0.918, -6.858], [-2.511, -4.46, -6.871], [-5.036, -3.553, -5.702], [-2.519, -7.12, -5.668], [-5.031, -7.106, -5.675], [-6.294, -6.245, -5.675], [-3.776, -6.236, -5.677], [-3.774, -2.682, -5.674], [-1.266, -2.688, -5.669], [-2.523, -3.565, -5.645], [-5.033, -4.454, -4.417], [-5.034, -0.898, -4.405], [-1.255, -1.785, -4.41], [-6.292, -5.344, -4.408], [-3.774, -5.341, -4.41], [-2.513, -0.895, -4.402], [-3.775, -1.784, -4.411], [-2.517, -4.454, -4.392], [-5.036, -3.561, -3.147], [-6.294, -6.231, -3.147], [-2.518, -3.561, -3.147], [-3.777, -6.231, -3.147], [-2.518, 0.0, -3.147], [-3.777, -2.67, -3.147], [0.0, 0.0, -3.147], [-1.259, -2.67, -3.147], [-3.777, -1.78, -1.888], [-5.036, -4.451, -1.888], [-1.259, -1.78, -1.888], [-2.518, -4.451, -1.888], [-3.777, -5.341, -1.888], [-2.518, -0.89, -1.888], [-6.294, -5.341, -1.888], [-5.036, -0.89, -1.888], [-2.518, 0.0, -0.629], [-3.777, -2.67, -0.629], [0.0, 0.0, -0.629], [-1.259, -2.67, -0.629], [-2.518, -3.561, -0.629], [-3.777, -6.231, -0.629], [-5.036, -3.561, -0.629], [-6.294, -6.231, -0.629], [-3.777, -5.341, 0.629], [-2.518, -0.89, 0.629], [-6.294, -5.341, 0.629], [-5.036, -0.89, 0.629], [-1.259, -1.78, 0.629], [-2.518, -4.451, 0.629], [-3.777, -1.78, 0.629], [-5.036, -4.451, 0.629], [-2.518, -3.561, 1.888], [-3.777, -6.231, 1.888], [-5.036, -3.561, 1.888], [-6.294, -6.231, 1.888], [0.0, 0.0, 1.888], [-1.259, -2.67, 1.888], [-2.518, 0.0, 1.888], [-3.777, -2.67, 1.888], [-1.259, -1.78, 3.147], [-2.518, -4.451, 3.147], [-3.777, -1.78, 3.147], [-5.036, -4.451, 3.147], [-6.294, -5.341, 3.147], [-5.036, -0.89, 3.147], [-3.777, -5.341, 3.147], [-2.518, -0.89, 3.147], [-2.517, -3.563, 4.396], [-2.519, -7.122, 4.405], [-3.778, -6.234, 4.404], [-5.035, -7.121, 4.411], [-3.776, -2.673, 4.404], [-6.293, -6.233, 4.406], [-1.259, -2.677, 4.405], [-5.035, -3.564, 4.421], [-2.515, -4.456, 5.647], [-3.772, -5.334, 5.666], [-2.517, -0.9, 5.672], [-6.297, -5.338, 5.672], [-3.777, -1.775, 5.672], [-1.261, -1.785, 5.674], [-5.04, -0.914, 5.677], [-5.035, -4.467, 5.705], [-2.527, -3.556, 6.87], [-7.551, -7.097, 6.856], [-3.764, -2.693, 6.882], [-3.759, -6.257, 6.909], [-5.026, -7.075, 6.908], [-6.317, -6.273, 6.902], [-1.265, -2.711, 6.912], [-5.038, -3.526, 6.945], [-2.88, -4.873, 8.356], [-2.115, -1.382, 8.406], [-5.405, -5.811, 8.91], [-4.677, -2.42, 8.941], [-3.086, -6.97, 10.072], [-1.899, -3.35, 10.222], [-3.198, -0.803, 10.848], [-4.31, -4.35, 10.927], [-6.818, -5.452, 11.939], [-5.555, -1.862, 11.912], [-4.3, -6.444, 12.734], [-3.021, -2.865, 12.778], [-5.518, -3.897, 13.704], [-4.265, -0.329, 13.709], [-2.962, -4.929, 14.6], [-1.702, -1.369, 14.599], [-5.443, -5.961, 15.496], [-4.179, -2.406, 15.491], [-2.906, -6.992, 16.422], [-1.626, -3.414, 16.467], [-4.144, -4.405, 17.26], [-2.89, -0.873, 17.286]]}}], "notes_on_the_results": {"notes": ["the search could add or remove atoms at the chemical potentials given, as if from a reservoir, and the interface energy includes what that gained; had the two crystals been their only source, with pure elements left over, the same cells would give 3.51 J/m², or less if those elements reacted in turn"]}, "run_times": ["structure search with the learned potential PET-MAD (126 atoms): 1,022 s on 16 vCPUs (AMD EPYC).", "r²SCAN relaxation in our DFT code (126 atoms): 285 s on 16 vCPUs (Intel Xeon).", "r²SCAN single point in our DFT code (126 atoms): 316 s on 16 vCPUs (Intel Xeon)."]}